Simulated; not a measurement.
{"formula": "C16H18Br2N2Zn", "space_group": "P2_1/m", "property": "orbital make-up of the electronic states", "method": {"name": "r²SCAN+rVV10, with Löwdin's projections of the states", "program": "our DFT code", "known_error": "In our tests on 61 crystals, our DFT code and VASP agreed within 0.05 eV on a centre and 1 point on a share nine times in ten, but another choice of orbitals often changes a share by 10 to 60% of itself, and typically moves a centre by 0.1 eV, or by 0.3 for an early metal's d and 0.7 for a metal's p."}, "notes": ["Our DFT code projects the states on free atoms' orbitals, made orthogonal by Löwdin's method, and our own script averages over energy, so counts and shares are approximate.", "A shell's centre is the mean energy of the middle 80% of its filled states, over all its element's atoms, and its marks are the means around their 10% and 90% points. Its count includes its share of the bonds, so a formally empty shell has one too.", "What a shell has below the lowest energy that is counted, as in the 2s bands of N, O and F, is left out, so its count can be short.", "In our tests against measurement (in arXiv:1505.05245 and arXiv:2007.11150), r²SCAN put the d states of Zn and Cd 1.6 to 3.2 eV too high.", "Energies are from the valence-band top, and states are counted down to −12 eV, or −17 for Zn 3d. A shell may have gaps between its marks, so its centre is a mean and needn't be a level. Weight in a distant band can pull a mark far out, and the centre too.", "The shares of the highest filled and the lowest empty state are means over any states that are degenerate with them. Those within 0.3 eV can differ, since a flatter band nearby can outweigh that state.", "The rest of the states lies in shells that aren't named, such as most elements' outer s, or in no orbital, as between the atoms. Most metals' empty p shells aren't projected on, so their neighbours' counts and shares take in part of that weight.", "These states are calculated without spin–orbit coupling, which would split Br 4p."], "caution": "The crystal's structure or ground state is in some doubt; see the notes after the results.", "structure": {"cell": {"a": 9.177, "b": 7.455, "c": 12.313, "beta": 97.32}, "sites": [["N", "2e", 0.0206, 0.25, 0.0797], ["N", "2e", 0.2099, 0.25, 0.9326], ["H", "2e", 0.011, 0.25, 0.4439], ["H", "2e", 0.0842, 0.25, 0.6232], ["H", "2e", 0.1368, 0.25, 0.2812], ["H", "2e", 0.3521, 0.25, 0.6962], ["H", "2e", 0.4233, 0.25, 0.8973], ["H", "2e", 0.506, 0.25, 0.5153], ["H", "2e", 0.5946, 0.25, 0.2405], ["H", "2e", 0.7183, 0.25, 0.078], ["H", "2e", 0.8477, 0.25, 0.9501], ["H", "2e", 0.8983, 0.25, 0.7564], ["H", "4f", 0.1133, 0.5748, 0.4516], ["H", "4f", 0.2683, 0.0397, 0.5179], ["H", "4f", 0.2812, 0.5804, 0.3956], ["H", "4f", 0.4903, 0.6316, 0.6089], ["Zn", "2e", 0.2476, 0.25, 0.0983], ["C", "2e", 0.0176, 0.25, 0.2725], ["C", "2e", 0.0154, 0.25, 0.7835], ["C", "2e", 0.065, 0.25, 0.895], ["C", "2e", 0.1192, 0.25, 0.7105], ["C", "2e", 0.2675, 0.25, 0.75], ["C", "2e", 0.3087, 0.25, 0.8627], ["C", "2e", 0.5513, 0.25, 0.4374], ["C", "2e", 0.7189, 0.25, 0.4605], ["C", "2e", 0.7134, 0.25, 0.2511], ["C", "2e", 0.7841, 0.25, 0.1578], ["C", "2e", 0.7921, 0.25, 0.3562], ["C", "2e", 0.9377, 0.25, 0.1678], ["C", "2e", 0.9455, 0.25, 0.3643], ["C", "2e", 0.9651, 0.25, 0.978], ["C", "4f", 0.2325, 0.5817, 0.4722], ["Br", "4f", 0.3547, 0.5148, 0.17]], "relaxed_in": "r²SCAN+rVV10", "starting_structure": "a measured one from the Crystallography Open Database"}, "values": {"filled_shells": {"N 2p": {"electrons_per_atom": 3.6, "centre_eV": -4.96, "lower_mark_eV": -9.8, "upper_mark_eV": -1.6}, "H 1s": {"electrons_per_atom": 0.7, "centre_eV": -5.08, "lower_mark_eV": -9.1, "upper_mark_eV": -2.7}, "Zn 3d": {"electrons_per_atom": 10.0, "centre_eV": -5.3, "lower_mark_eV": -6.0, "upper_mark_eV": -4.0}, "C 2p": {"electrons_per_atom": 2.8, "centre_eV": -4.7, "lower_mark_eV": -8.9, "upper_mark_eV": -1.5}, "Br 4p": {"electrons_per_atom": 5.7, "centre_eV": -1.05, "lower_mark_eV": -3.0, "upper_mark_eV": -0.4}}, "shares_within_0.3_eV_of_the_valence_band_top_percent": {"Br 4p": 52, "C 2p": 41, "N 2p": 3, "Zn 3d": 2, "the rest": 1}, "shares_within_0.3_eV_of_the_conduction_band_bottom_percent": {"C 2p": 68, "N 2p": 27, "Br 4p": 2, "the rest": 3}, "shares_of_the_highest_filled_state_percent": {"Br 4p": 81, "C 2p": 14, "Zn 3d": 3, "N 2p": 1, "the rest": 1}, "shares_of_the_lowest_empty_state_percent": {"C 2p": 69, "N 2p": 25, "Br 4p": 2, "the rest": 4}}, "ground_state": {"method": "r²SCAN+rVV10", "program": "our DFT code", "energy_above_hull_meV_per_atom": 152, "magnetic_order": "none"}, "notes_on_the_results": {"notes": ["The remaining notes are on the crystal's structure and ground state.", "In our tests on crystals of molecules, so narrow a gap in r²SCAN+rVV10 was typically 25 to 40% narrower than HSE06's, which may itself be too narrow."]}, "run_times": {"this_property": ["Our DFT code, r²SCAN+rVV10 single point with density of states (78 atoms, 36 k-points, 240-point k-mesh for the density of states): 5.5 min on 16 vCPUs (Intel Xeon)."]}}